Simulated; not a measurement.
{"formula": "ScCoH3", "space_group": "Cmcm", "property": "Bader charges", "method": {"name": "r²SCAN, with Bader's analysis of the density", "program": "our DFT code", "known_error": "In our tests on over 100 crystals, our DFT code's and VASP's mean charges of an element differed by 0.01 e in the median, and by about 0.3 e at most, in perchlorates, where our DFT code's match a calculation with all the electrons."}, "notes": ["A Bader charge is not an oxidation state: in a salt it's usually smaller, and in an alloy it also counts how the atoms share the space.", "Our own script averages the atoms' charges, and gives any maximum of the density on a bond between two like atoms of a non-metal or metalloid to those atoms.", "The remaining notes are on the crystal's structure and ground state.", "r²SCAN can choose the wrong magnetic order, or give one to a crystal that really has none."], "caution": "The crystal's structure or ground state is in some doubt; see the notes after the results.", "values": {"mean_charges_e": {"Sc": 1.74, "Co": -0.19, "H": -0.52}, "mean_basin_volumes_Å3": {"Sc": 9.7, "Co": 13.1, "H": 5.4}}, "structure": {"cell": {"a": 3.481, "b": 10.449, "c": 4.286}, "sites": [["Sc", "4c", 0, 0.1288, 0.25], ["Co", "4c", 0, 0.4198, 0.25], ["H", "4c", 0, 0.9237, 0.25], ["H", "8f", 0, 0.3141, 0.5041]], "relaxed_in": "r²SCAN", "starting_structure": "a calculated one, made by putting other elements into a structure from the Materials Project or the Crystallography Open Database and relaxing it with the learned potential PET-OMat"}, "ground_state": {"method": "r²SCAN", "program": "our DFT code", "energy_above_hull_meV_per_atom": 0, "magnetic_order": "antiferromagnetic"}, "notes_on_the_results": {"notes": ["The remaining notes are on the crystal's structure and ground state.", "Calculated moments can open a gap as narrow as this crystal's in one that is really a metal, as r²SCAN's do in TaSe₂, though a real gap may also be wider."]}, "run_times": {"this_property": ["Our DFT code, r²SCAN single point with Bader charges (20 atoms, 240 k-points, spin-polarised): 19 s on 16 vCPUs (Intel Xeon)."]}}